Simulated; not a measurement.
{"formula": "YPt6Al", "space_group": "P4/mmm", "property": "optical response and colour of a metal", "method": {"name": "r²SCAN", "program": "dft", "known_error": "In our tests on 21 metals, its reflectance near 633 nm missed the measured one by 4 percentage points in the median, but by 19 to 28 in copper, TiN and AuAl₂, and in an earlier test by 38 in VN."}, "notes": ["The spectrum is that of independent particles, without local fields or spin–orbit coupling. The free electrons' damping isn't calculated, but taken as 0.1 eV. The transitions between bands are smeared by 0.1 eV, and their lifetimes, which would smooth peaks and dips, are left out.", "A reflectance is a flat surface's at normal incidence, and the colour is that of its mirror reflection in daylight. They and ε are means over polarisations. The film is free-standing and has that mean ε, and the sunlight is AM1.5G. The sphere is far smaller than the wavelength, and a value for a range is a mean over photon energy. The dip is the lowest clear local minimum from 390 to 750 nm, and its place is only rough.", "The lowest plasmon is taken as the first energy at which ε₁ rises through zero with an ε₂ under 2, or under 5 if that zero is sharp."], "values": {"unscreened_plasma_energy_of_free_electrons_eV": 4.28, "least_unscreened_plasma_energy_over_polarisations_eV": 4.02, "polarisation_of_plasmon_and_onset": "none, as they are those of the mean ε", "lowest_plasmon_eV": null, "interband_onset_eV": null, "reflectance_percent": {"450 nm": 62, "550 nm": 56, "633 nm": 54, "650 nm": 54}, "permittivity_at_633_nm": {"ε1": 7.6, "ε2": 25}, "dip_in_reflectance": {"wavelength_nm": 720, "reflectance_percent": 53}, "interband_ε2": {"0.5 eV": 23, "0.75 eV": 31, "1 eV": 34, "1.25 eV": 35, "1.5 eV": 29, "2 eV": 26, "3 eV": 16, "5 eV": 9.1}, "colour_CIELAB": {"L*": 80, "a*": 1, "b*": -5, "C*": 5}, "sunlight_absorbed_by_an_opaque_piece_percent": 42, "daylight_through_a_10_nm_film_percent": 16, "width_of_hyperbolic_range_eV": 0.0, "absorption_of_a_small_sphere_in_water_um2_per_um3": {"400 to 700 nm": 11, "700 to 1350 nm": 4.4}, "mean_interband_ε2_from_800_to_2500_nm": 31}, "structure": {"cell": {"a": 4.02, "c": 7.907}, "sites": [["Y", "1a", 0, 0, 0], ["Pt", "1c", 0.5, 0.5, 0], ["Pt", "1d", 0.5, 0.5, 0.5], ["Pt", "4i", 0, 0.5, 0.2676], ["Al", "1b", 0, 0, 0.5]], "relaxed_in": "r²SCAN", "starting_structure": "a calculated one from the Alexandria database"}, "ground_state": {"method": "r²SCAN", "program": "dft", "energy_above_hull_meV_per_atom": 19, "magnetic_order": "none"}, "notes_on_the_results": {"notes": ["The free electrons' plasma energy is 4.28 eV (4.4 across c and 4.0 along c). The mean ε₁ first rises through zero at 0.69 eV, but with an ε₂ of 34 that is too damped to count as a plasmon. The mean ε has no plasmon up to 24 eV.", "Up to 8 eV, the mean ε₂ of the transitions between bands has a local peak of 35 at 1.1 eV. It is already over 1 at 0.3 eV, the lowest energy that is looked at, so no onset is given.", "At 633 nm, depending on the polarisation, it reflects 53% across c and 57% along c, a contrast of 4 points.", "The absorption of a small sphere of it in water has no strong, clear peak between 0.5 and 5 eV, but rises to 54 μm² per μm³ by 5 eV. The sphere's plasmon needs ε₁ near −3.5 and a small ε₂.", "From 2.54 eV to 2.75 eV, ε₁ is negative for one polarisation and positive for another, and that is the widest of several such stretches. But to count as hyperbolic it has to be larger in size than ε₂ in both, and no such range is 0.05 eV wide. Within that stretch it comes nearest at 2.68 eV, where ε is −7.0 + 29i across c and 1.9 + 22i along c."]}, "run_times": {"this_property": ["r²SCAN single point with independent-particle optics (8 atoms, 486 k-points, 136 bands, k·p interpolation between the k-points): 1.7 min on 4 vCPUs (AMD EPYC)."]}}